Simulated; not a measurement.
{"formula": "NdScO3", "space_group": "Pnma", "property": "the electronic and static permittivities, Born charges and optical vibrations at Γ", "method": {"name": "the dielectric response, starting from the crystal as relaxed in HSE06+D3", "program": "our DFT code", "run_in": "HSE06+D3", "by_quantity": ["birefringence: HSE06+D3, of the electrons alone, at long wavelengths; in size", "refractive index: HSE06+D3, of the electrons alone, at long wavelengths"], "in_general": "Perturbation theory gives the electronic permittivity and, except in most magnets, the Born charges. Where it can't take the ground state's functional, another stands in. Harmonic vibrations give the ions' part. Against measurements, r²SCAN's electronic permittivity was typically 5% off (HSE06's 2%), at worst 31% high or 66% low, and the top frequency 3%. Across 120 crystals, r²SCAN's static permittivity was typically 4% off below 20, and 21% above. Our DFT code gives the electrons' response and force constants. A repeat uses VASP. Our own scripts take slopes where runs give only forces or Berry phases, impose symmetry and sum rules, find the modes, and apply Gonze and Lee's formulas.", "caveats": ["Our DFT code calculated the response to a field and the vibrations at Γ by perturbation theory in HSE06+D3, for the relaxed crystal. The force constants come from a coarser k-mesh than usual, and are corrected by the change that r²SCAN shows between the two. The field's k-mesh was a little too coarse. So the response is corrected by two thirds of the change that r²SCAN shows from that mesh to a converged one, since HSE06's electronic permittivity changed by about that share in our tests.", "Our PAW files hold the 4f electrons of Nd in the core, as those of a trivalent ion, so its 4f moments and levels are left out unless a method treats that shell by name."]}, "structure": {"cell": {"a": 5.744, "b": 7.932, "c": 5.525}, "sites": [["Nd", "4c", 0.0566, 0.25, 0.4845], ["Sc", "4a", 0, 0, 0], ["O", "4c", 0.4605, 0.25, 0.6081], ["O", "8d", 0.2001, 0.5569, 0.6986]], "relaxed_in": "HSE06+D3", "starting_structure": "a measured one from the Crystallography Open Database"}, "values": {"electronic_permittivity": 4.25, "static_permittivity": 21.3, "refractive_index": 2.063, "birefringence": 0.048, "lowest_optical_vibration_at_Γ_in_cm⁻¹": 94, "highest_vibration_at_Γ_without_the_longitudinal_shift_in_cm⁻¹": 699, "highest_vibration_at_Γ_with_the_longitudinal_shift_in_cm⁻¹": 699}, "notes_on_the_results": {"notes": ["Our DFT code calculated the response to a field and the vibrations at Γ by perturbation theory in HSE06+D3, for the relaxed crystal. The force constants come from a coarser k-mesh than usual, and are corrected by the change that r²SCAN shows between the two. The field's k-mesh was a little too coarse. So the response is corrected by two thirds of the change that r²SCAN shows from that mesh to a converged one, since HSE06's electronic permittivity changed by about that share in our tests. Uncorrected, its mean is 4.25.", "Electronic permittivity ε∞, with the ions held: 4.29 along a, 4.14 along b and 4.34 along c, with a mean of 4.25. Well below the gap and above the vibrations, the mean gives a refractive index of 2.063, and the birefringence is 0.048.", "Born charges in e, as means over directions: Nd +3.95, Sc +3.90, O1 −2.64 (principal values −3.06, −2.85 and −1.99), O2 −2.61 (principal values −3.20, −2.45 and −2.17).", "Static permittivity, with the ions free and the cell held: 19.5 along a, 21.9 along b and 22.5 along c, with a mean of 21.3. Of the 17.0 that the ions add to the mean, 3.23 comes from the vibration at 156 cm⁻¹ (kinetic energy 65% O, 22% Nd and 14% Sc), 3.13 from that at 179 cm⁻¹ (54% O, 30% Nd and 16% Sc) and 1.68 from that at 207 cm⁻¹ (38% O, 36% Nd and 26% Sc). The lowest vibration that adds 0.1 or more is at 111 cm⁻¹ (82% Nd and 13% Sc), and adds 0.20. The polar vibrations' mean frequency, weighted by what each adds and taken over inverse squares, is 215 cm⁻¹.", "Optical vibrations at Γ, without the longitudinal shift, run from 94 to 699 cm⁻¹, and number 57. The lowest one's kinetic energy is 81% Nd and 13% O, and the highest one's 100% O. With the field that a long polar wave brings, the polar vibrations reach 693 cm⁻¹ at most, so the highest frequency is still the 699 of one that isn't polar."]}, "run_times": {"this_calculation": ["Our DFT code, HSE06+D3 DFPT Γ-point phonons with their ground state (20 atoms, 3×3×3 k-mesh): 17 min on 16 vCPUs (AMD EPYC).", "Our DFT code, r²SCAN DFPT Γ-point phonons with their ground state, 2 runs (20 atoms): 2.4 min (36 k-points) and 3.5 min (3×3×3 k-mesh) on 16 vCPUs.", "Our DFT code, HSE06 single point (20 atoms, 18 k-points): 28 s on 16 vCPUs (AMD EPYC).", "Our DFT code, HSE06 DFPT permittivity and Born charges with their ground state (20 atoms, 18 k-points): 5.4 min on 16 vCPUs (AMD EPYC).", "Our DFT code, r²SCAN DFPT permittivity and Born charges with their ground state, 2 runs (20 atoms): 46 s (18 k-points) and 72 s (36 k-points, 144-point k-mesh for the field's response in a reduced basis) on 16 vCPUs (AMD EPYC).", "Together these used 8.2 vCPU-hours."]}}